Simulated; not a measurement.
{"formula": "Ba3Ti2S7", "space_group": "I4/mmm", "property": "relaxed structure and formation energy", "method": {"name": "r²SCAN", "program": "dft", "known_error": "On compounds other than oxides and halides in our tests, it missed measured formation enthalpies by 0.06 eV per atom and volumes by 1.6% on average. Its competing phases and elements may have used any of our builds. Put on one zero, their energies agreed within 0.13 meV per atom in nine of ten, but about one magnetic run in fifty ended in another state."}, "notes": ["A learned potential took the relaxation's first steps, and DFT finished it. No distortion of lower symmetry was looked for, except any that an order of spins or orbitals brings, so the crystal may be unstable against one.", "The hull is built from a list of measured and predicted phases of these elements, in the same method. Most of those were relaxed by a learned potential and then loosely by DFT, which in a few left the potential's cell as it was.", "In our tests the cohesive energies of 22 transition metals missed by 0.4 eV per atom on average, and a compound carries its elements' errors in proportion.", "A label such as Ba1 counts that element's sites, in the structure's order.", "The formation energy is relative to bcc Ba, ω-Ti (lower in r²SCAN than its usual form) and orthorhombic S₈.", "Our list of phases has no other structure of this formula, so none was compared."], "caution": "Some of these results are doubtful; see the notes after them.", "structure": {"cell": {"a": 4.796, "c": 25.34}, "sites": [["Ba", "2a", 0, 0, 0], ["Ba", "4e", 0, 0, 0.1812], ["Ti", "4e", 0, 0, 0.4015], ["S", "2b", 0, 0, 0.5], ["S", "4e", 0, 0, 0.3058], ["S", "8g", 0, 0.5, 0.0951]], "relaxed_in": "r²SCAN", "before_relaxation": {"source": "a calculated one from the Alexandria database", "space_group": "I4/mmm", "cell": {"a": 4.81, "c": 25.503}, "sites": [["Ba", "2a", 0, 0, 0], ["Ba", "4e", 0, 0, 0.1814], ["Ti", "4e", 0, 0, 0.4014], ["S", "2b", 0, 0, 0.5], ["S", "4e", 0, 0, 0.3059], ["S", "8g", 0, 0.5, 0.0952]]}}, "values": {"formation_energy_eV_per_atom": -2.014, "energy_above_hull_meV_per_atom": 38, "cohesive_energy_eV_per_atom": 5.03, "band_gap_eV": 0.11, "gap_is_direct": false, "least_direct_gap_eV": 0.35, "density_g_per_cm3": 4.17, "volume_Å3_per_atom": 24.29, "magnetic_order": "none", "dimensions_of_bonding": 3, "is_polar": false, "nearest_neighbours_Å": {"Ti–S": 2.4, "Ba–S": 3.16}, "neighbours": {"Ba1": "12 S (4 at 3.39 and 8 at 3.40 Å) [BaS₁₂ cuboctahedron]", "Ba2": "9 S (1 at 3.16, 4 at 3.24 and 4 at 3.41 Å)", "Ti": "6 S (4 at 2.40, 1 at 2.42 and 1 at 2.50 Å) [TiS₆ octahedron]", "S1": "2 Ti at 2.50 Å (180° apart) and 4 Ba at 3.39 Å", "S2": "1 Ti at 2.42 Å and 5 Ba (1 at 3.16 and 4 at 3.41 Å)", "S3": "2 Ti at 2.40 Å (176° apart) and 4 Ba (2 at 3.24 and 2 at 3.40 Å)"}, "shortest_distances_of_other_pairs_Å": {"Ba–Ti": 3.99}, "lowest_mixture_of_other_formulas": [{"formula": "Ba2TiS4", "space_group": "Pnma", "share_of_atoms": 0.583, "formation_energy_eV_per_atom": -2.123, "structure_is_from": "the Materials Project"}, {"formula": "BaTiS3", "space_group": "Cc", "share_of_atoms": 0.417, "formation_energy_eV_per_atom": -1.951, "structure_is_from": "Alexandria"}], "energy_above_that_mixture_meV_per_atom": 38}, "notes_on_the_results": {"notes": ["With a gap as narrow as this crystal's, r²SCAN can put the wrong valley lowest, as it does in Ge.", "Through its 12 S, Ba1 shares faces with 6 Ba and 8 Ti, and corners with 12 Ba. Through its 9 S, Ba2 shares faces with 5 Ba and 4 Ti, edges with 4 Ba, and corners with 8 Ba and 1 Ti. Through its 6 S, Ti shares faces with 8 Ba, and corners with 1 Ba and 5 Ti (Ti–S–Ti 176 to 180°).", "The relaxed crystal is itself among the listed phases, one built by analogy with a form of Ba₃Zr₂S₇.", "No moments survive from a start with parallel spins.", "The band gap is indirect, from the zone-boundary point k = (0.5, 0.5, 0) to Γ. The least direct gap lies at Γ. Here k is in the reciprocal axes of the conventional cell.", "In r²SCAN, a gap as narrow as this crystal's is often half the real one, or less."]}, "run_times": {"relaxation_and_ground_state": ["The learned potential PET-MAD, first guess at the structure, which DFT may not use (12 atoms): 17 s on 4 vCPUs (AMD EPYC).", "r²SCAN single point, 5 runs (12 atoms): from 7 s (49 k-points, light settings) to 14 s (49 k-points, spin-polarised) on 4 vCPUs (AMD EPYC), summing to 55 s.", "r²SCAN relaxation (12 atoms, 72 k-points, 4 steps): 16 s on 4 vCPUs (AMD EPYC).", "r²SCAN single point with band energies (12 atoms, 100 k-points, bands at 60 k-points): 8 s on 16 vCPUs (AMD EPYC).", "r²SCAN single point with band energies, 2 runs (12 atoms, 100 k-points): 12 s (bands at 7 k-points) and 12 s (bands at 3 k-points) on 4 vCPUs (AMD EPYC).", "Together these used 9.6 vCPU-minutes."]}}